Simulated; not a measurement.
{"material": "ZrO2, as a (101) film at -1% biaxial strain", "series": ["ZrO2, in a cell of 32 formula units, as a film at -1% strain: the film's plane changes", "Fluorite oxides, in a cell of 32 formula units, as a (101) film at -1% strain: the host changes", "ZrO2, in a cell of 32 formula units, as a (101) film: the strain changes"], "method": "Plane-wave PAW DFT in our DFT code, with static nuclei, in a neutral periodic cell of 32 formula units, Zr32O64. Structures were searched with the learned potential PET-MAD, which also proposed the steps, and relaxed on r²SCAN+rVV10's forces at the k-point (¼, ¼, ¼). Values in r²SCAN, PBEsol and LDA are each relaxed again in that functional, on its own lattice, and HSE06's are single points on the r²SCAN+rVV10 structures. Energies, gaps and charges are taken on four k-points that include Γ, after a search for lower electronic states, which also tries spin in the main method, and in the others if the gap is narrow. A gap is between the last filled and the first empty level there, a defect's included. The smooth cutoff is centred at 570 eV, or 510 eV in HSE06. The film is a bulk cell with no surfaces, whose plane is held at this strain from the same composition's stress-free polar phase (positive is tensile). It can stretch and shear out of that plane. The polar phase's long axis is a, its polar and spacer layers alternate along b, and its polar axis is c. Space groups are those of the pure oxides. Each phase was tested for a plateau by relaxing its atoms further, towards 0.001 eV/Å, and then its cell if they moved, and any fall of over 0.5 meV per formula unit was kept. VASP 6.6.1 repeated the r²SCAN+rVV10 points at (¼, ¼, ¼) and 600 eV. Coordinations are Hoppe's effective ones, with their weighted bond lengths. Each rival phase is clamped to the same plane, in the lowest of the orientations that fit it best. The polar phase has the film's named orientation, and is listed again in its own lowest one, which is the fair match for its rivals. Lattices are in the first one's axes. The other methods keep the main one's orientations, which needn't be their lowest, as the functionals differ in how far they favour a denser one. A phase that wasn't found may last in an orientation that fits less well. Two cells' levels are lined up by the mean electrostatic potential at their O atoms. There is no vibrational, surface or interface energy.", "known_errors": ["The checks against measurements give mean differences, for r²SCAN+rVV10 unless another method is named. Our marks were set beforehand. A value's is in brackets, and changes between compositions or stresses have to be within 50% of their size, with 80% going the right way.", "The polar phase's lattice constants, against measured ones of HfO2 with Ce, Y or Zr and of ZrO2: 0.6% off on 16 values (mark 1%). This met our marks.", "The HSE06 gap, against a film of Hf0.5Zr0.5O2: 6% too high on 1 value (mark 10%). This met our marks.", "The tetragonal phase's energy over the monoclinic's at 0 K, against the heats of that change in hot HfO2 and ZrO2: 28% too high on 2 values (mark 30%); the change is 98% off. This missed our marks.", "Whether the dopants with which one lab found a high remanent polarisation (Y, La, Sr, Ba, Nd, Sm and Er) favour polar over monoclinic HfO2, at 6.25%, more than those with a low one (Al, Ga, In, Mg, Co and Ni): 42 of 42 pairs go the right way. This met our marks. The order within either group wasn't tested.", "Which way HfO2's phases move with more Y, Sr, Ba, Mg or Ce, against experiment: 5 of 6 go the right way. This met our marks. The wrong one is Mg's.", "Other dopants weren't checked, nor the effects of vacancies or strain.", "VASP's r²SCAN+rVV10 differs by 6% on 23 energies (of 36 meV per formula unit on average).", "In undoped crystals, on 33 energies (of 47 meV per formula unit on average), the differences from the RPA are 6% for r²SCAN+rVV10, 33% for r²SCAN, 13% for PBEsol, 35% for LDA and 50% for HSE06.", "A doped cell's stress-free phases are searched twice, the second time harder. So a lower form may remain.", "Another quasi-random arrangement of the dopants changed 84 energies between phases by 24% on average, and 28 meV per formula unit at most."], "doubts": ["Some of these results are doubtful; see the notes after them."], "energy_over_the_polar_phase_meV_per_formula_unit": {"monoclinic (P2₁/c)": {"r²SCAN+rVV10": 56.7, "r²SCAN": 38.1, "PBEsol": 50.3, "HSE06": 25.9, "r²SCAN+rVV10 in VASP": 54.9, "methods_agree_on_the_sign": "yes among these, but there is no value in LDA"}, "antipolar orthorhombic (Pbca)": {"r²SCAN+rVV10": -18.0, "r²SCAN": -14.2, "PBEsol": -14.9, "LDA": -16.9, "HSE06": -11.4, "r²SCAN+rVV10 in VASP": -18.0, "methods_agree_on_the_sign": "yes"}, "tetragonal (P4₂/nmc)": {"r²SCAN+rVV10": 28.5, "r²SCAN": 32.0, "PBEsol": 27.0, "LDA": 10.1, "HSE06": 31.9, "r²SCAN+rVV10 in VASP": 27.9, "methods_agree_on_the_sign": "yes"}, "best-oriented polar": {"r²SCAN+rVV10": 0.0, "r²SCAN": 0.0, "PBEsol": 0.0, "LDA": 0.0, "HSE06": 0.0, "r²SCAN+rVV10 in VASP": 0.0, "methods_agree_on_the_sign": "too close to tell"}}, "lowest_of_these": {"r²SCAN+rVV10": "antipolar", "r²SCAN": "antipolar", "PBEsol": "antipolar", "LDA": "antipolar", "HSE06": "antipolar", "r²SCAN+rVV10 in VASP": "antipolar"}, "changes": {"from": "ZrO2, as a (101) film at 0% biaxial strain", "the monoclinic (P2₁/c) phase's energy over that of the polar phase in the film's named orientation, in meV per formula unit": {"r²SCAN+rVV10": -28.5, "r²SCAN": -48.2, "PBEsol": -27.4, "HSE06": -66.6, "methods_agree_on_the_sign": "yes among these, but there is no value in LDA"}, "the antipolar orthorhombic (Pbca) phase's energy over that of the polar phase in the film's named orientation, in meV per formula unit": {"r²SCAN+rVV10": -5.3, "r²SCAN": -5.3, "PBEsol": -4.8, "LDA": -4.8, "HSE06": -5.2, "methods_agree_on_the_sign": "yes"}, "the tetragonal (P4₂/nmc) phase's energy over that of the polar phase in the film's named orientation, in meV per formula unit": {"r²SCAN+rVV10": 0.4, "r²SCAN": 0.5, "PBEsol": -0.2, "LDA": -1.8, "HSE06": -0.5, "methods_agree_on_the_sign": "too close to tell"}, "the best-oriented polar phase's energy over that of the polar phase in the film's named orientation, in meV per formula unit": {"r²SCAN+rVV10": 0.0, "r²SCAN": 0.0, "PBEsol": 0.0, "LDA": 0.0, "HSE06": 0.0, "methods_agree_on_the_sign": "too close to tell"}, "the polar phase's gap, in eV": {"r²SCAN+rVV10": 0.0, "r²SCAN": 0.0, "PBEsol": -0.01, "LDA": -0.01, "HSE06": 0.0, "methods_agree_on_the_sign": "too close to tell"}, "the polar phase's last filled and first empty levels, in eV": {"HSE06": [-0.02, -0.02]}}, "phases": {"polar orthorhombic (Pca2₁)": {"search": "PET-MAD relaxed 1 start, of which 1 kept this phase, and r²SCAN+rVV10 refined 1.", "r²SCAN+rVV10": {"a_b_c_A": [5.269, 5.01, 5.079], "angles_deg": [90.0, 88.9, 90.0], "volume_per_cation_site_A3": 33.51, "by_element": {"Zr": {"coordination": 6.8, "bond_A": 2.14, "bader_charge_e": 2.69}, "O": {"coordination": 3.4, "bond_A": 2.138, "bader_charge_e": -1.34}}, "mean_anion_shifts_from_fluorite_A": {"tetragonal_along_a": 0.357, "polar_along_c": 0.297, "antipolar_along_c": 0.293}, "mean_stress_in_the_plane_GPa": -3.9}, "r²SCAN": {"a_b_c_A": [5.284, 5.021, 5.094], "angles_deg": [90.0, 88.9, 90.0]}, "PBEsol": {"a_b_c_A": [5.256, 5.0, 5.067], "angles_deg": [90.0, 88.9, 90.0]}, "LDA": {"a_b_c_A": [5.213, 4.966, 5.026], "angles_deg": [90.0, 88.9, 90.0]}, "gap_eV": {"r²SCAN+rVV10": 4.4, "r²SCAN": 4.4, "PBEsol": 3.86, "LDA": 3.89, "HSE06": 5.52}}, "monoclinic (P2₁/c)": {"search": "PET-MAD relaxed 2 starts, of which 2 kept this phase, and r²SCAN+rVV10 refined 2.", "r²SCAN+rVV10": {"a_b_c_A": [5.19, 5.01, 5.482], "angles_deg": [90.0, 85.5, 90.0], "volume_per_cation_site_A3": 35.53, "by_element": {"Zr": {"coordination": 6.0, "bond_A": 2.12, "bader_charge_e": 2.69}, "O": {"coordination": 3.1, "bond_A": 2.124, "bader_charge_e": -1.35}}, "mean_stress_in_the_plane_GPa": 1.4}, "r²SCAN": {"a_b_c_A": [5.203, 5.021, 5.512], "angles_deg": [90.0, 85.4, 90.0]}, "PBEsol": {"a_b_c_A": [5.184, 5.0, 5.475], "angles_deg": [90.0, 85.4, 90.0]}, "gap_eV": {"r²SCAN+rVV10": 4.85, "r²SCAN": 4.85, "PBEsol": 4.29, "HSE06": 5.99}, "last_filled_and_first_empty_levels'_shifts_from_the_polar_phase_eV": {"HSE06": [-0.21, 0.26]}}, "antipolar orthorhombic (Pbca)": {"search": "PET-MAD relaxed 4 starts, of which 4 kept this phase, and r²SCAN+rVV10 refined 4.", "r²SCAN+rVV10": {"a_b_c_A": [5.254, 5.01, 5.074], "angles_deg": [90.0, 89.1, 90.0], "volume_per_cation_site_A3": 33.39, "by_element": {"Zr": {"coordination": 6.8, "bond_A": 2.145, "bader_charge_e": 2.69}, "O": {"coordination": 3.4, "bond_A": 2.143, "bader_charge_e": -1.34}}, "mean_stress_in_the_plane_GPa": -2.7}, "r²SCAN": {"a_b_c_A": [5.264, 5.021, 5.09], "angles_deg": [90.0, 89.2, 90.0]}, "PBEsol": {"a_b_c_A": [5.242, 5.0, 5.062], "angles_deg": [90.0, 89.1, 90.0]}, "LDA": {"a_b_c_A": [5.204, 4.966, 5.02], "angles_deg": [90.0, 89.1, 90.0]}, "gap_eV": {"r²SCAN+rVV10": 4.38, "r²SCAN": 4.36, "PBEsol": 3.83, "LDA": 3.85, "HSE06": 5.5}, "last_filled_and_first_empty_levels'_shifts_from_the_polar_phase_eV": {"HSE06": [-0.11, -0.12]}}, "tetragonal (P4₂/nmc)": {"search": "PET-MAD relaxed 2 starts, of which 2 kept this phase, and r²SCAN+rVV10 refined 2.", "r²SCAN+rVV10": {"a_b_c_A": [5.096, 5.01, 5.209], "angles_deg": [90.0, 89.4, 90.0], "volume_per_cation_site_A3": 33.25, "by_element": {"Zr": {"coordination": 6.7, "bond_A": 2.15, "bader_charge_e": 2.7}, "O": {"coordination": 3.3, "bond_A": 2.15, "bader_charge_e": -1.35}}, "mean_stress_in_the_plane_GPa": -3.7}, "r²SCAN": {"a_b_c_A": [5.108, 5.021, 5.236], "angles_deg": [90.0, 89.3, 90.0]}, "PBEsol": {"a_b_c_A": [5.084, 5.0, 5.187], "angles_deg": [90.0, 89.5, 90.0]}, "LDA": {"a_b_c_A": [5.046, 4.966, 5.121], "angles_deg": [90.0, 89.7, 90.0]}, "gap_eV": {"r²SCAN+rVV10": 4.63, "r²SCAN": 4.64, "PBEsol": 4.04, "LDA": 3.98, "HSE06": 5.73}, "last_filled_and_first_empty_levels'_shifts_from_the_polar_phase_eV": {"HSE06": [-0.16, 0.06]}}, "best-oriented polar": {"search": "PET-MAD relaxed 4 starts, of which 4 kept this phase, and r²SCAN+rVV10 refined 4.", "r²SCAN+rVV10": {"a_b_c_A": [5.269, 5.01, 5.079], "angles_deg": [90.0, 88.9, 90.0], "volume_per_cation_site_A3": 33.51, "by_element": {"Zr": {"coordination": 6.8, "bond_A": 2.14, "bader_charge_e": 2.69}, "O": {"coordination": 3.4, "bond_A": 2.138, "bader_charge_e": -1.34}}, "mean_stress_in_the_plane_GPa": -3.9}, "r²SCAN": {"a_b_c_A": [5.284, 5.021, 5.094], "angles_deg": [90.0, 88.9, 90.0]}, "PBEsol": {"a_b_c_A": [5.256, 5.0, 5.067], "angles_deg": [90.0, 88.9, 90.0]}, "LDA": {"a_b_c_A": [5.213, 4.966, 5.026], "angles_deg": [90.0, 88.9, 90.0]}, "gap_eV": {"r²SCAN+rVV10": 4.4, "r²SCAN": 4.4, "PBEsol": 3.86, "LDA": 3.89, "HSE06": 5.52}, "last_filled_and_first_empty_levels'_shifts_from_the_polar_phase_eV": {"HSE06": [0.0, 0.0]}}, "non-polar orthorhombic (Pbcn)": {"not_found": "It wasn't found without stress, so it wasn't tried as a film."}}, "r²SCAN+rVV10_structure_of_the_polar_phase": {"cell_A": [[10.538, 0.0, 0.093], [0.0, 10.021, 0.0], [0.102, 0.0, 10.157]], "fractional_positions": {"Zr": "0.0158 0.0085 0.0002; 0.0158 0.0085 0.5002; 0.9842 0.2405 0.2498; 0.9842 0.2405 0.7498; 0.0158 0.5085 0.0002; 0.0158 0.5085 0.5002; 0.9842 0.7405 0.2498; 0.9842 0.7405 0.7498; 0.2342 0.0094 0.2498; 0.2342 0.0094 0.7498; 0.2658 0.2415 0.0002; 0.2658 0.2415 0.5002; 0.2342 0.5094 0.2498; 0.2342 0.5094 0.7498; 0.2658 0.7415 0.0002; 0.2658 0.7415 0.5002; 0.5158 0.0085 0.0002; 0.5158 0.0085 0.5002; 0.4842 0.2405 0.2498; 0.4842 0.2405 0.7498; 0.5158 0.5085 0.0002; 0.5158 0.5085 0.5002; 0.4842 0.7405 0.2498; 0.4842 0.7405 0.7498; 0.7342 0.0094 0.2498; 0.7342 0.0094 0.7498; 0.7658 0.2415 0.0002; 0.7658 0.2415 0.5002; 0.7342 0.5094 0.2498; 0.7342 0.5094 0.7498; 0.7658 0.7415 0.0002; 0.7658 0.7415 0.5002", "O": "0.1327 0.1450 0.1254; 0.1166 0.1456 0.3754; 0.1327 0.1450 0.6254; 0.1166 0.1456 0.8754; 0.0656 0.4116 0.1833; 0.1851 0.4112 0.4330; 0.0656 0.4116 0.6833; 0.1851 0.4112 0.9330; 0.1327 0.6450 0.1253; 0.1166 0.6456 0.3754; 0.1327 0.6450 0.6254; 0.1166 0.6456 0.8754; 0.0656 0.9116 0.1833; 0.1851 0.9112 0.4330; 0.0656 0.9116 0.6833; 0.1851 0.9112 0.9330; 0.3827 0.1050 0.1253; 0.3666 0.1044 0.3754; 0.3827 0.1050 0.6253; 0.3666 0.1044 0.8754; 0.3156 0.3384 0.1834; 0.4351 0.3387 0.4330; 0.3156 0.3384 0.6834; 0.4351 0.3387 0.9330; 0.3827 0.6050 0.1253; 0.3666 0.6044 0.3754; 0.3827 0.6050 0.6253; 0.3666 0.6044 0.8754; 0.3156 0.8384 0.1834; 0.4351 0.8387 0.4330; 0.3156 0.8384 0.6834; 0.4351 0.8387 0.9330; 0.6327 0.1450 0.1254; 0.6166 0.1456 0.3754; 0.6327 0.1450 0.6254; 0.6166 0.1456 0.8754; 0.5656 0.4116 0.1833; 0.6851 0.4112 0.4330; 0.5656 0.4116 0.6833; 0.6851 0.4112 0.9330; 0.6327 0.6450 0.1254; 0.6166 0.6456 0.3754; 0.6327 0.6450 0.6254; 0.6166 0.6456 0.8754; 0.5656 0.9116 0.1833; 0.6851 0.9112 0.4330; 0.5656 0.9116 0.6833; 0.6851 0.9112 0.9330; 0.8827 0.1050 0.1253; 0.8666 0.1044 0.3754; 0.8827 0.1050 0.6253; 0.8666 0.1044 0.8754; 0.8156 0.3384 0.1834; 0.9351 0.3387 0.4330; 0.8156 0.3384 0.6834; 0.9351 0.3387 0.9330; 0.8827 0.6050 0.1253; 0.8666 0.6044 0.3754; 0.8827 0.6050 0.6253; 0.8666 0.6044 0.8754; 0.8156 0.8384 0.1834; 0.9351 0.8387 0.4330; 0.8156 0.8384 0.6834; 0.9351 0.8387 0.9330"}}, "notes_on_the_results": {"doubts": ["The cell that is listed as the monoclinic phase is strongly distorted, and lies 42% of the way to the tetragonal phase.", "In LDA, the monoclinic phase distorted past our own limits for counting it as that phase. It ended 0.25 Å rms from the pure monoclinic phase, with 0 atoms over 0.7 Å from its sites, and 47% of the way to the tetragonal phase."]}, "run_times": ["one phase's search with PET-MAD, and its r²SCAN+rVV10 relaxations in our DFT code, 5 runs (96 atoms): 53 to 155 s each on 4 vCPUs (AMD EPYC).", "tighter r²SCAN+rVV10 relaxations of the phases in our DFT code, 6 runs (96 atoms): 43 to 51 s each on 8 vCPUs (AMD EPYC, AMD EPYC 9755).", "one phase's r²SCAN+rVV10 relaxations in our DFT code as a clamped film, with starts and steps from PET-MAD, 5 runs (96 atoms): 139 to 196 s each on 8 vCPUs (AMD EPYC, AMD EPYC 9755, Intel Xeon).", "r²SCAN+rVV10 single points in our DFT code, with a search for lower electronic states and Bader charges (96 atoms): 1,463 s on 8 vCPUs (AMD EPYC 9755).", "the phases, bands and saddle relaxed again in r²SCAN, in our DFT code, with steps from PET-MAD (96 atoms): 1,558 s on 8 vCPUs (AMD EPYC 9755).", "tighter r²SCAN relaxations of the phases in our DFT code (96 atoms): 251 s on 8 vCPUs (AMD EPYC 9755).", "r²SCAN single points in our DFT code, with a search for lower electronic states (96 atoms): 915 s on 8 vCPUs (AMD EPYC 9755).", "the phases, bands and saddle relaxed again in PBEsol, in our DFT code, with steps from PET-MAD (96 atoms): 851 s on 8 vCPUs (AMD EPYC 9755).", "tighter PBEsol relaxations of the phases in our DFT code (96 atoms): 139 s on 8 vCPUs (AMD EPYC 9755).", "PBEsol single points in our DFT code, with a search for lower electronic states (96 atoms): 134 s on 8 vCPUs (AMD EPYC 9755).", "the phases, bands and saddle relaxed again in LDA, in our DFT code, with steps from PET-MAD (96 atoms): 1,607 s on 8 vCPUs (AMD EPYC 9755).", "tighter LDA relaxations of the phases in our DFT code (96 atoms): 97 s on 8 vCPUs (AMD EPYC 9755).", "LDA single points in our DFT code, with a search for lower electronic states (96 atoms): 167 s on 8 vCPUs (AMD EPYC 9755).", "HSE06 single points in our DFT code, with a search for lower electronic states, 2 runs (96 atoms): 54 to 57 s each on one H100.", "r²SCAN+rVV10 single points in our DFT code, with a search for lower electronic states (96 atoms): 151 s on 8 vCPUs (AMD EPYC 9755)."]}